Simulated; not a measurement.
{"material": "amorphous SiO₂/largely crystalline HfO₂ with an oxide layer of 75% Gd and 25% Ca", "family": "dipole layers between amorphous silica and largely crystalline hafnia", "design": {"dopant": "Gd", "codopant": "Ca", "share": 25}, "added_cations_1e14_per_cm2": {"Ca": 1.81, "Gd": 5.44}, "method": "Learned potentials made this structure. NEP89 quenched the two films, and PET-MAD relaxed them, and then, with every mass set to 25 u, melted the middle of the stack at 5000 K, held it at 3200 K for 4.5 ps, cooled it to 1400 K in 9 ps and then to 100 K, and relaxed it. r²SCAN in VASP at 420 eV (PAW, Γ point, dipole correction) then relaxed it for up to 12 steps, towards 0.12 eV/Å. Atoms tagged 0 stayed where the potentials put them, and those tagged 2 moved as one body. A threshold shift is the vacuum step of a blank, which is the same stack with a layer of HfO₂, less this stack's. The learned potential is poor for open 4f shells, so it melted Y in place of Gd, and only the DFT relaxation tells the two apart. There Gd is trivalent, with its 4f electrons held in the core, so their levels are left out of the gap. Our DFT code has no PAW file of Eu, Gd or Yb with 4f in the core, so VASP calculated these cells. The undoped ones are our DFT code's.", "check_against_measurements": "This method missed its check: for six elements, differences between mean shifts were 0.32 V off, where 0.25 was allowed and predicting no change gives 0.44. That supports a large change's direction, and not its size. The other quantities are unchecked. No measured shift was compared for Ca. Measured with Gd alone, in other stacks: about −0.35 V from a cap of unknown dose, though +0.11 V without the gate's silicon overlayer (Caraveo-Frescas et al., Applied Physics Letters, 2012).", "limits": "There is no silicon channel, gate metal or fixed charge, and the layer was put at the interface by hand. The potentials have no explicit long-range electrostatics. PET-MAD's energies favour large dipoles more than r²SCAN's do, so it probably exaggerates differences between layers. The slab's free faces can set its gap. The melt's height is fixed by an assumed volume for each oxide, which the added thickness mostly repeats.", "note": "This is one small glass. Its step scatters from glass to glass by 0.6 to 1.2 V, depending on the layer, so only the mean of many is a prediction. A state's shares are of its weight inside VASP's PAW spheres, and another division would give other shares.", "zero_of_the_shifts": "The blank only adds HfO₂ to HfO₂, which should shift nothing, yet its vacuum step lies 0.26 ± 0.05 V from that of the stack with no layer, for an unknown cause. So the zero of these shifts is unsure by about that much, and those from the blank were mostly more negative than the measured ones.", "threshold_shift_of_all_cells_V": {"mean": -0.67, "standard_error": 0.079, "cells": 127, "mean_from_the_stack_with_no_layer": -0.409}, "r2SCAN": {"vacuum_step_hafnia_less_silica_eV": -0.452, "slab_gap_eV": 4.071, "highest_filled_state_shares": {"Si": 0.0, "O": 0.95, "Hf": 0.01, "Ca": 0.01, "Gd": 0.03}, "lowest_empty_state_shares": {"Si": 0.11, "O": 0.34, "Hf": 0.3, "Ca": 0.04, "Gd": 0.21}, "threshold_shift_V": -0.944, "largest_force_left_eV_per_angstrom": 0.165, "dopants": {"Ca": {"effective_coordination_number": 3.9, "oxygen_bond_angstrom": 2.298, "share_of_its_oxygens_on_Si": 0.89, "share_of_its_oxygens_on_Hf": 0.0}, "Gd": {"effective_coordination_number": 4.75, "oxygen_bond_angstrom": 2.248, "share_of_its_oxygens_on_Si": 0.48, "share_of_its_oxygens_on_Hf": 0.48}}, "Si_O_Si_bridges": 42, "oxygens_on_one_Si": 12, "O_O_bonds": 0}, "structure_from_the_learned_potentials": {"cell_angstrom": [10.5, 10.5, 29.0], "elements": "Si O O Si O O O O O O O O O O Si O O O O Si O Si O Si O O O Si O O Si O Si Si O O O O O Si O O Si Si Si Si Si O O O O O O Si Si O O O Si Si Si Si O O O O O O Si Si O O O O Hf O O Hf Hf O O Hf O O O O O Hf Hf O O Hf Hf O O Hf O O O O O Hf O O O Hf Hf Hf O O Hf O O O Hf O O O O O O O O Hf O Hf Hf Hf Hf O O O O O O O O Hf Hf Hf Hf O O O Ca O O Ca Gd Gd O Gd O O O O Gd O O Gd Gd O O", "tags": "1001111100110100100000001010110110011001000101000001100100111100111110012212212222211111122211212111212122211212122211221122112121112212122211111111111111111111111", "positions_angstrom": [[5.961, 6.007, 9.758], [6.033, 1.217, 6.358], [3.886, 8.082, 8.674], [5.188, 7.117, 12.266], [0.656, 2.773, 11.303], [6.601, 8.019, 12.048], [9.872, 0.785, 9.929], [6.551, 4.75, 10.699], [4.447, 2.524, 8.085], [1.002, 2.716, 5.321], [0.521, 6.39, 12.012], [9.16, 3.475, 14.384], [8.086, 0.843, 8.044], [1.603, 7.489, 9.858], [3.244, 1.565, 8.614], [6.092, 9.52, 7.89], [2.227, 4.79, 10.55], [9.304, 9.105, 8.093], [6.905, 5.936, 6.087], [1.547, 9.244, 5.925], [5.449, 5.414, 8.337], [9.769, 4.477, 8.554], [0.288, 3.91, 7.454], [2.596, 6.413, 6.048], [6.828, 3.518, 13.133], [10.462, 9.365, 5.646], [7.989, 9.601, 10.34], [6.982, 0.121, 7.06], [4.141, 7.889, 13.154], [4.779, 6.612, 10.765], [2.14, 1.703, 5.936], [5.688, 5.726, 13.031], [6.624, 9.453, 11.274], [4.805, 9.402, 8.861], [7.857, 9.764, 5.992], [9.222, 3.269, 9.497], [2.941, 3.088, 12.498], [8.753, 5.523, 7.864], [1.642, 5.239, 5.45], [2.246, 3.236, 11.082], [5.622, 3.816, 6.185], [9.032, 7.354, 6.029], [8.516, 5.862, 6.3], [8.183, 2.575, 13.454], [4.952, 2.414, 6.534], [9.748, 2.251, 10.664], [9.152, 8.893, 6.458], [4.192, 6.049, 6.028], [2.104, 0.169, 5.384], [2.278, 7.878, 5.343], [9.487, 4.816, 5.439], [2.824, 2.128, 10.046], [9.731, 8.492, 14.197], [5.515, 5.344, 6.701], [2.284, 7.912, 8.425], [5.3, 9.617, 10.373], [2.138, 6.531, 7.603], [2.01, 1.713, 7.572], [8.828, 10.337, 9.113], [0.353, 9.622, 14.785], [1.172, 6.047, 10.59], [6.926, 4.94, 12.271], [3.814, 0.082, 8.452], [1.738, 9.137, 7.528], [10.415, 5.541, 9.637], [0.495, 0.451, 13.927], [7.072, 7.094, 9.507], [7.542, 1.354, 14.321], [6.255, 0.35, 14.004], [0.465, 4.179, 5.864], [3.65, 2.209, 5.586], [6.57, 0.068, 12.417], [7.349, 10.116, 23.612], [2.101, 3.105, 23.63], [7.656, 8.266, 19.498], [2.101, 10.11, 23.618], [4.544, 6.602, 23.679], [2.379, 8.416, 19.523], [5.973, 3.105, 22.138], [9.788, 3.109, 23.676], [7.348, 3.112, 23.606], [0.728, 10.11, 22.146], [9.79, 6.612, 23.67], [1.138, 4.737, 18.069], [9.06, 1.466, 18.001], [6.263, 9.532, 14.964], [1.018, 3.107, 20.063], [5.007, 3.015, 18.09], [7.626, 4.895, 19.528], [2.1, 6.612, 23.628], [4.544, 3.1, 23.674], [0.73, 3.112, 22.155], [2.485, 4.851, 19.598], [8.836, 6.524, 19.628], [10.113, 4.86, 21.86], [5.006, 10.168, 18.468], [2.137, 8.358, 21.666], [1.011, 10.12, 19.971], [6.276, 10.063, 20.033], [4.201, 6.734, 16.137], [7.385, 8.36, 21.661], [10.347, 6.607, 18.114], [10.112, 8.361, 21.854], [1.027, 6.571, 19.942], [2.14, 4.862, 21.673], [8.643, 8.36, 23.243], [3.393, 1.353, 23.251], [7.673, 1.357, 19.519], [3.543, 6.685, 19.569], [7.387, 4.868, 21.657], [2.421, 1.369, 19.542], [4.544, 10.102, 23.676], [9.014, 4.621, 17.778], [9.79, 10.11, 23.669], [8.64, 1.36, 23.24], [7.384, 1.361, 21.654], [3.786, 8.638, 17.859], [6.26, 6.654, 19.978], [10.112, 1.363, 21.856], [4.857, 1.353, 21.855], [6.333, 8.423, 17.902], [8.761, 10.051, 19.609], [4.862, 4.856, 21.863], [3.392, 8.352, 23.252], [6.241, 3.176, 19.819], [4.941, 6.716, 18.065], [8.64, 4.86, 23.243], [10.268, 10.162, 18.199], [5.974, 10.106, 22.144], [1.032, 1.4, 18.066], [2.558, 3.656, 15.099], [3.821, 4.815, 17.94], [2.137, 1.365, 21.666], [4.86, 8.354, 21.861], [8.788, 3.144, 19.885], [7.35, 6.611, 23.622], [3.556, 10.144, 19.892], [0.731, 6.611, 22.151], [5.979, 6.606, 22.149], [3.396, 4.853, 23.256], [10.245, 3.058, 18.484], [5.579, 3.405, 16.123], [3.835, 1.313, 17.94], [0.992, 8.353, 18.077], [8.84, 7.12, 10.679], [6.322, 1.269, 18.039], [8.343, 5.661, 12.423], [0.986, 2.494, 13.858], [3.878, 8.663, 15.122], [7.55, 4.531, 16.062], [8.977, 8.206, 17.832], [4.455, 3.144, 14.184], [6.431, 5.192, 17.89], [9.995, 9.962, 16.188], [3.536, 3.089, 19.717], [8.03, 6.459, 15.317], [8.102, 8.57, 15.829], [8.786, 2.185, 11.98], [0.356, 6.253, 16.078], [2.405, 5.368, 16.249], [9.873, 6.336, 14.016], [4.815, 1.03, 14.203], [1.792, 8.916, 15.073]]}, "structure_after_r2SCAN": {"cell_angstrom": [10.5, 10.5, 29.0], "elements": "Si O O Si O O O O O O O O O O Si O O O O Si O Si O Si O O O Si O O Si O Si Si O O O O O Si O O Si Si Si Si Si O O O O O O Si Si O O O Si Si Si Si O O O O O O Si Si O O O O Hf O O Hf Hf O O Hf O O O O O Hf Hf O O Hf Hf O O Hf O O O O O Hf O O O Hf Hf Hf O O Hf O O O Hf O O O O O O O O Hf O Hf Hf Hf Hf O O O O O O O O Hf Hf Hf Hf O O O Ca O O Ca Gd Gd O Gd O O O O Gd O O Gd Gd O O", "tags": "1001111100110100100000001010110110011001000101000001100100111100111110012212212222211111122211212111212122211212122211221122112121112212122211111111111111111111111", "positions_angstrom": [[5.994, 6.072, 9.706], [6.033, 1.217, 6.358], [3.886, 8.082, 8.674], [5.282, 7.159, 12.234], [0.724, 2.891, 11.154], [6.665, 8.086, 11.999], [9.989, 0.795, 9.833], [6.707, 4.858, 10.606], [4.447, 2.524, 8.085], [1.002, 2.716, 5.321], [0.881, 6.224, 12.006], [9.434, 3.534, 14.224], [8.086, 0.843, 8.044], [1.56, 7.512, 9.826], [3.244, 1.565, 8.614], [6.092, 9.52, 7.89], [2.334, 4.777, 10.208], [9.304, 9.105, 8.093], [6.905, 5.936, 6.087], [1.547, 9.244, 5.925], [5.449, 5.414, 8.337], [9.769, 4.477, 8.554], [0.288, 3.91, 7.454], [2.596, 6.413, 6.048], [7.135, 3.665, 13.022], [10.462, 9.365, 5.646], [8.042, 9.651, 10.305], [6.982, 0.121, 7.06], [4.207, 7.903, 13.097], [4.837, 6.626, 10.751], [2.14, 1.703, 5.936], [5.874, 5.768, 12.952], [6.672, 9.519, 11.233], [4.805, 9.402, 8.861], [7.857, 9.764, 5.992], [9.211, 3.256, 9.447], [3.023, 3.317, 12.344], [8.753, 5.523, 7.864], [1.642, 5.239, 5.45], [2.316, 3.306, 10.936], [5.622, 3.816, 6.185], [9.032, 7.354, 6.029], [8.516, 5.862, 6.3], [8.42, 2.631, 13.345], [4.952, 2.414, 6.534], [9.848, 2.257, 10.578], [9.152, 8.893, 6.458], [4.192, 6.049, 6.028], [2.104, 0.169, 5.384], [2.278, 7.878, 5.343], [9.487, 4.816, 5.439], [2.863, 2.06, 10.062], [9.879, 8.768, 13.858], [5.515, 5.344, 6.701], [2.284, 7.912, 8.425], [5.327, 9.647, 10.358], [2.138, 6.531, 7.603], [2.01, 1.713, 7.572], [8.877, 10.374, 9.089], [0.485, 9.908, 14.428], [1.278, 6.001, 10.487], [7.161, 5.073, 12.156], [3.814, 0.082, 8.452], [1.738, 9.137, 7.528], [10.43, 5.539, 9.628], [0.56, 0.737, 13.565], [7.024, 7.219, 9.371], [7.706, 1.464, 14.218], [6.362, 0.562, 13.876], [0.465, 4.179, 5.864], [3.65, 2.209, 5.586], [6.664, 0.18, 12.317], [7.703, 10.378, 23.232], [2.455, 3.367, 23.25], [7.969, 8.529, 19.161], [2.455, 10.372, 23.238], [4.898, 6.864, 23.299], [2.697, 8.692, 19.155], [6.328, 3.368, 21.758], [10.142, 3.371, 23.296], [7.702, 3.375, 23.226], [1.082, 10.373, 21.766], [10.144, 6.874, 23.29], [1.425, 5.013, 17.757], [9.369, 1.741, 17.659], [6.307, 9.772, 14.859], [1.359, 3.359, 19.695], [5.3, 3.262, 17.798], [7.959, 5.139, 19.186], [2.455, 6.874, 23.248], [4.899, 3.362, 23.294], [1.084, 3.374, 21.775], [2.798, 5.105, 19.249], [9.144, 6.775, 19.298], [10.468, 5.122, 21.48], [5.32, 10.432, 18.12], [2.491, 8.62, 21.286], [1.345, 10.39, 19.593], [6.612, 10.319, 19.663], [4.517, 6.969, 15.867], [7.739, 8.622, 21.281], [10.64, 6.888, 17.828], [10.466, 8.624, 21.474], [1.355, 6.847, 19.59], [2.494, 5.125, 21.293], [8.997, 8.623, 22.863], [3.747, 1.615, 22.871], [7.998, 1.616, 19.163], [3.846, 6.964, 19.2], [7.741, 5.13, 21.277], [2.734, 1.62, 19.17], [4.898, 10.365, 23.296], [9.312, 4.865, 17.465], [10.144, 10.373, 23.289], [8.994, 1.622, 22.86], [7.738, 1.623, 21.274], [4.071, 8.935, 17.488], [6.588, 6.913, 19.621], [10.467, 1.626, 21.476], [5.211, 1.616, 21.475], [6.636, 8.664, 17.574], [9.082, 10.317, 19.244], [5.216, 5.119, 21.484], [3.747, 8.614, 22.872], [6.579, 3.432, 19.48], [5.269, 6.937, 17.753], [8.994, 5.122, 22.863], [10.567, 10.43, 17.847], [6.329, 10.368, 21.764], [1.335, 1.66, 17.7], [2.802, 3.871, 14.925], [4.133, 5.068, 17.641], [2.491, 1.627, 21.286], [5.215, 8.616, 21.481], [9.121, 3.395, 19.556], [7.704, 6.874, 23.242], [3.886, 10.404, 19.533], [1.085, 6.873, 21.772], [6.334, 6.869, 21.769], [3.75, 5.116, 22.876], [10.553, 3.322, 18.153], [5.81, 3.647, 15.848], [4.139, 1.561, 17.593], [1.295, 8.617, 17.727], [8.889, 7.249, 10.368], [6.626, 1.534, 17.709], [8.544, 5.857, 12.214], [1.188, 2.753, 13.763], [4.03, 8.967, 14.991], [7.815, 4.715, 15.756], [9.281, 8.464, 17.532], [4.677, 3.447, 13.924], [6.716, 5.412, 17.588], [10.195, 10.236, 15.865], [3.853, 3.334, 19.367], [8.208, 6.703, 15.057], [8.26, 8.821, 15.586], [8.891, 2.159, 11.867], [0.6, 6.529, 15.812], [2.676, 5.663, 15.951], [10.116, 6.612, 13.81], [4.954, 1.307, 13.989], [1.929, 9.226, 14.714]]}, "run_times": ["melt and quench of 2 cells with the learned potential PET-MAD, 64 runs (163 atoms): 2,271 to 5,568 s each on 4 vCPUs (AMD EPYC, Intel Xeon).", "r²SCAN relaxation in VASP, 127 runs (163 atoms): 936 to 10,244 s each on 16 vCPUs (AMD EPYC, Intel Xeon).", "HSE06 single point in VASP, 4 runs (163 atoms): 1,462 to 2,427 s each on 16 vCPUs (AMD EPYC, Intel Xeon)."]}